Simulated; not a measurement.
{"formula": "YMg3Ag2", "space_group": "C2/m", "property": "relaxed structure and formation energy", "method": {"name": "r²SCAN", "program": "dft", "known_error": "On alloys and other crystals with few anions or none in our tests, it missed measured formation enthalpies by 0.05 eV per atom and volumes by 1.5% on average. Its competing phases and elements may have used any of our builds. Put on one zero, their energies agreed within 0.13 meV per atom in nine of ten, but about one magnetic run in fifty ended in another state."}, "notes": ["A learned potential took the relaxation's first steps, and DFT finished it. No distortion of lower symmetry was looked for, except any that an order of spins or orbitals brings, so the crystal may be unstable against one.", "The hull is built from a list of measured and predicted phases of these elements, in the same method. Most of those were relaxed by a learned potential and then loosely by DFT, which in a few left the potential's cell as it was.", "In our tests the cohesive energies of 22 transition metals missed by 0.4 eV per atom on average, and a compound carries its elements' errors in proportion.", "The states at the Fermi level are averaged over about 0.1 eV.", "A label such as Mg1 counts that element's sites, in the structure's order.", "The formation energy is relative to hcp Y (ferromagnetic in r²SCAN, unlike the real metal; the moments lower that metal by about 40 meV per Y atom), hcp Mg and fcc Ag.", "Our list of phases has no other structure of this formula, so none was compared."], "structure": {"cell": {"a": 16.296, "b": 4.33, "c": 8.282, "beta": 112.42}, "sites": [["Y", "4i", 0.1186, 0, 0.1516], ["Mg", "4i", 0.053, 0, 0.6884], ["Mg", "4i", 0.3137, 0, 0.1021], ["Mg", "4i", 0.347, 0, 0.5086], ["Ag", "4i", 0.2335, 0, 0.7222], ["Ag", "4i", 0.4929, 0, 0.1627]], "relaxed_in": "r²SCAN", "before_relaxation": {"source": "a calculated one from the Alexandria database", "space_group": "C2/m", "cell": {"a": 16.192, "b": 4.484, "c": 8.189, "beta": 113.05}, "sites": [["Y", "4i", 0.1194, 0, 0.1577], ["Mg", "4i", 0.0529, 0, 0.6917], ["Mg", "4i", 0.3126, 0, 0.099], ["Mg", "4i", 0.3503, 0, 0.5067], ["Ag", "4i", 0.2326, 0, 0.7154], ["Ag", "4i", 0.4929, 0, 0.1645]]}}, "values": {"formation_energy_eV_per_atom": -0.152, "energy_above_hull_meV_per_atom": 70, "cohesive_energy_eV_per_atom": 2.65, "band_gap_eV": 0.0, "states_at_fermi_level_per_eV_per_atom": 0.57, "unenhanced_sommerfeld_coefficient_mJ_per_K2_per_mol_of_atoms": 1.33, "density_g_per_cm3": 4.64, "volume_Å3_per_atom": 22.51, "magnetic_order": "none", "dimensions_of_bonding": 3, "is_polar": false, "nearest_neighbours_Å": {"Mg–Ag": 2.73, "Y–Ag": 3.01}, "neighbours": {"Y": "6 Ag (2 at 3.01, 2 at 3.11 and 2 at 3.34 Å), 7 Mg at 3.36 to 3.57 Å and 1 Y at 3.72 Å", "Mg1": "3 Ag (2 at 2.73 and 1 at 2.85 Å), 5 Mg (1 at 2.93, 2 at 3.09 and 2 at 3.47 Å) and 2 Y at 3.52 and 3.57 Å", "Mg2": "4 Ag (1 at 2.77, 2 at 2.87 and 1 at 2.91 Å), 5 Mg (2 at 3.03, 2 at 3.09 and 1 at 3.20 Å) and 3 Y (1 at 3.36 and 2 at 3.48 Å) [distorted cuboctahedron]", "Mg3": "4 Ag (2 at 2.86, 1 at 2.97 and 1 at 3.01 Å), 3 Mg (1 at 3.20 and 2 at 3.47 Å) and 2 Y at 3.42 Å", "Ag1": "7 Mg at 2.85 to 3.01 Å and 2 Y at 3.11 Å", "Ag2": "4 Mg (2 at 2.73, 1 at 2.77 and 1 at 2.97 Å), 1 Ag at 2.79 Å and 4 Y (2 at 3.01 and 2 at 3.34 Å)"}, "lowest_mixture_of_other_formulas": [{"formula": "YMgAg", "space_group": "P-62m", "share_of_atoms": 0.5, "formation_energy_eV_per_atom": -0.284, "structure_is_from": "the Materials Project"}, {"formula": "Mg2Ag", "space_group": "Fd-3m", "share_of_atoms": 0.5, "formation_energy_eV_per_atom": -0.16, "structure_is_from": "Alexandria"}], "energy_above_that_mixture_meV_per_atom": 70}, "notes_on_the_results": {"notes": ["No lower state came from starting with parallel or opposed spins."]}, "run_times": {"relaxation_and_ground_state": ["The learned potential PET-MAD, first guess at the structure, which DFT may not use (12 atoms): 11 s on 4 vCPUs (AMD EPYC).", "r²SCAN single point, 3 runs (12 atoms): from 17 s (135 k-points, light settings) to 37 s (128 k-points, light settings) on 4 vCPUs (Intel Xeon), summing to 75 s.", "r²SCAN single point, 9 runs: from 5 s (12 atoms, 135 k-points, spin-polarised, light settings) to 70 s (24 atoms, 64 k-points, spin-polarised, light settings) on 16 vCPUs, summing to 4.1 min.", "r²SCAN relaxation (12 atoms, 144 k-points, 9 steps): 15 s on 16 vCPUs (Intel Xeon).", "r²SCAN single point with band energies (12 atoms, 200 k-points, bands at 239 k-points): 24 s on 16 vCPUs (Intel Xeon).", "Together these used 82 vCPU-minutes."]}}